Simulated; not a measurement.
{"formula": "Hf3ZrO8", "space_group": "P-1", "property": "point defect", "of": {"defect": "interstitial Hf"}, "method": {"name": "r²SCAN supercell at one k-point, searched from several starting structures in PBEsol, corrected for its size, and set against HSE06's band edges", "program": "VASP 6.6.1, with our DFT code for the band edges and the permittivity, and pydefect 0.10.1 for the correction", "known_error": "This sort of defect wasn't checked systematically, but donors' levels deeper than 0.1 eV were 0.4 eV from measured ones on average, and anion vacancies' 0.6 eV; formation energies were 0.5 eV off for Schottky and Frenkel pairs, nearly all in halides, and a like calculation of neutral oxygen vacancies was 0.8 eV off."}, "notes": ["Charges from +4 to −2 were calculated, in a supercell of 96 atoms whose images lie 10.6 Å apart. There, at one mean-value k-point, away from Γ, VASP relaxed 15 defect structures with PBEsol, and then, with r²SCAN, the best at each charge that the defect held. A relaxation stops, often at its first step in the second functional, once it is predicted to gain under 4 meV more in the first or 8 meV in the second, and that gain is counted. One that runs out of steps may have up to 50 meV left. The size correction (after Kumagai and Oba) uses a static permittivity of 15 to 21 by axis.", "Where Hf has a partly filled d or f shell, its levels are less sure, since r²SCAN misplaces such a shell.", "The remaining notes are on the crystal's structure and ground state.", "The gap in r²SCAN is typically 20 to 30% too narrow, by our tests."], "structure": {"cell": {"a": 5.124, "b": 5.304, "c": 10.385, "alpha": 89.94, "beta": 89.92, "gamma": 80.54}, "sites": [["Hf", "2i", 0.2232, 0.2082, 0.4791], ["Hf", "2i", 0.2236, 0.2084, 0.9794], ["Hf", "2i", 0.2244, 0.7089, 0.7712], ["Zr", "2i", 0.224, 0.7088, 0.2711], ["O", "2i", 0.0497, 0.9791, 0.1281], ["O", "2i", 0.0504, 0.4769, 0.1206], ["O", "2i", 0.0526, 0.9777, 0.6284], ["O", "2i", 0.0536, 0.4797, 0.6207], ["O", "2i", 0.4289, 0.3458, 0.8335], ["O", "2i", 0.4303, 0.342, 0.3333], ["O", "2i", 0.4306, 0.844, 0.4175], ["O", "2i", 0.4314, 0.8451, 0.9164]], "relaxed_in": "r²SCAN", "starting_structure": "an ordered model of a disordered alloy, made by putting other elements into a structure from the Materials Project or the Crystallography Open Database and relaxing it with the learned potential PET-OMat"}, "values": {"host_band_gap_eV": 5.51, "stable_charges": [4, 3, 2, 1, 0, -1, -2], "transition_levels": [{"charges": "+4/+3", "above_valence_band_eV": 3.29, "below_conduction_band_eV": 2.22}, {"charges": "+3/+2", "above_valence_band_eV": 3.86, "below_conduction_band_eV": 1.65}, {"charges": "+2/+1", "above_valence_band_eV": 4.16, "below_conduction_band_eV": 1.35}, {"charges": "+1/0", "above_valence_band_eV": 4.37, "below_conduction_band_eV": 1.14}, {"charges": "0/-1", "above_valence_band_eV": 5.01, "below_conduction_band_eV": 0.5}, {"charges": "-1/-2", "above_valence_band_eV": 5.1, "below_conduction_band_eV": 0.41}], "formation_energy_with_fermi_level_at_valence_band_top_eV": {"+4": -10.18, "+3": -6.89, "+2": -3.02, "+1": 1.14, "0": 5.51, "-1": 10.52, "-2": 15.62}, "formation_energy_with_fermi_level_in_mid_gap_eV": 0.85, "growth_for_these_energies": {"favours_the_defect": "most", "chemical_potentials_from_elements_at_0_K_eV": {"Hf": -0.57}, "in_equilibrium_with": ["solid HfO₂ from the Materials Project", "solid ZrO (structure by analogy)"]}, "opposite_growth": {"chemical_potentials_from_elements_at_0_K_eV": {"Hf": -9.21}, "in_equilibrium_with": ["O₂ gas at 1000 K and 1 bar", "solid ZrO₂ from the Materials Project"], "adds_to_formation_energy_eV": 8.63}, "unpaired_electrons": {"+4": 0, "+3": 1, "+2": 0, "+1": 1, "0": 0, "-1": 1, "-2": 0}, "capture_of_a_carrier": {"charge_before": 3, "captures": "hole", "zero_phonon_line_eV": 3.29, "relaxation_energy_eV": 0.87, "mean_phonon_energy_meV": 69, "huang_rhys_factor": 12.5, "classical_barrier_to_nonradiative_capture_eV": 1.7, "emission_peak_if_radiative_eV": 2.42, "emission_width_at_300_K_eV": 0.62}}, "ground_state": {"method": "r²SCAN", "program": "our DFT code", "energy_above_hull_meV_per_atom": 0, "magnetic_order": "none"}, "notes_on_the_results": {"notes": ["Aligned by the mean electrostatic potential, HSE06's valence-band top lies 0.69 eV below r²SCAN's, and its conduction-band bottom 0.42 eV above r²SCAN's, whose gap is 4.40 eV with the supercell's settings. These values leave out spin–orbit coupling, which hardly changes the ground state's gap. Unless it is said below, a deep level stays put while those edges move, so its depth changes by that edge's shift.", "At a charge of +4, it has 6 O at 1.97 to 2.30 Å. At a charge of +3, with one unpaired electron and 79% of the atoms' spin on two Hf, it has 7 O at 2.02 to 2.41 Å. At a charge of +2, it has 7 O at 2.10 to 2.44 Å and 1 Hf at 2.54 Å. At a charge of +1, with one unpaired electron and 66% of the atoms' spin on two Hf, it has 7 O at 2.10 to 2.47 Å. At a charge of 0, it has 6 O at 2.11 to 2.50 Å and 1 Hf at 2.57 Å.", "From its element at 0 K, whatever else that would form, it costs 0.57 eV less.", "At a charge of +3 the defect can capture a hole from the valence-band top, which frees 3.29 eV. The atoms then move, by 2.0 amu^½ Å in mass-weighted distance, and give 0.87 eV to phonons, so the emission peaks at 2.42 eV. Of that relaxation, 0.35 eV is the correction for the cell's size, mostly for the ions' polarisation beyond it. The motion and its forces are only those within the cell. By the forces that set off that motion, the phonons' mean energy is 69 meV, and so the Huang–Rhys factor is 12. That makes the band 0.58 eV wide at half its height in the cold, and 0.62 eV at 300 K. The two states' parabolas cross 1.7 eV up, which is the classical barrier to capture without light. Any error in HSE06's gap passes into these energies. Stiff modes rule the phonons' mean energy, so the Huang–Rhys factor is a lower bound. The hole is taken from its band's edge, though by this method it first traps itself in this crystal, by 0.39 eV, which would lower the zero-phonon line by as much. In our tests in GaN, this method's emission peaks were 0.15 to 0.9 eV too low.", "O₂ is taken as no richer than at 1000 K and 1 bar, and all else is at 0 K. With the Fermi level less than 2.54 eV above the valence-band top its energy is below zero, so it would form until it had pushed the Fermi level back.", "The size correction reaches 2.0 eV, so the energy at a charge of +4 is less sure. The level (−1/−2) lies inside r²SCAN's own conduction band, and would leave the gap if it moved with that edge to HSE06's. By this method, the last electron at a charge of −2 is bound hardly more deeply, if at all, than one that traps itself in the perfect crystal, which gains 0.29 eV with its self-interaction avoided. So it may belong or pass to the host, and that charge may not be stable. The charges +1 and −1 are stable by 0.10 eV at most, which is within this method's error, so they may not all be stable. Its structure at a charge of −1 and −2 isn't described here, and may differ by bonds that are broken or made. Each charge's spin was chosen in PBEsol, at a k-point that splits degenerate levels, so a higher one may be the true one. Only its likeliest places were calculated, so a lower one may have been missed. Only the nearest neighbours are listed, so longer bonds may be left out. HSE06 often makes so wide a gap too narrow, by a few tenths of an eV or, in the widest, by over 2 eV, so levels may lie further from one edge or both than is given, and one just inside the true gap may be missed. The edges' error also passes into the formation energies of charged states, and of those with a shallow or localised carrier."]}, "run_times": {"this_property": ["Our DFT code, r²SCAN single point (24 atoms, 40 k-points): 18 s on 4 vCPUs (AMD EPYC).", "Our DFT code, HSE06 single point with band energies (24 atoms, 18 k-points, bands at 2 k-points): 1.8 min on 16 vCPUs (AMD EPYC).", "Our DFT code, r²SCAN single point with band energies (24 atoms, 72 k-points, bands at 4 k-points): 12 s on 16 vCPUs (AMD EPYC).", "Our DFT code, r²SCAN DFPT Γ-point phonons, permittivity and Born charges with their ground state (24 atoms, 40 k-points, further k-points of its own for the field's response): 94 s on 16 vCPUs (AMD EPYC).", "pydefect, finite-size charge corrections, 21 runs: 2 to 3 s each on 4 vCPUs, summing to 57 s.", "Its runs, timed or not, include those on the perfect crystal, and any on an element, but not those behind its hull of competing phases."]}}